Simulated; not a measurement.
{"formula": "NbN", "space_group": "I4_1md", "property": "surface energy and band edges", "of": {"face": "(0 0 1)", "terminations": ["N, with Nb at 0.84 Å beneath it as cut", "Nb, with N at 0.84 Å beneath it as cut"]}, "method": {"name": "r²SCAN on a slab, with HSE06 for the band edges that are marked so", "program": "dft", "known_error": "In our tests on ten faces, ionisation energies were on average 0.4 eV off in HSE06 and 0.8 in r²SCAN, and up to 1.1 and 1.7 too low (MgO), and seven faces' affinities 0.3 and 0.4 eV off on average, and up to 0.9 and 1.2; the surface energy is untested."}, "notes": ["The band edges given are the crystal's own.", "The surface stress is rough: in our test on one face of a metal, it went from 0.8 to 1.9 N/m with the mesh and the thickness.", "The cut breaks 23.7 Nb–N (2.26 Å) and 23.7 Nb–Nb (2.96 Å) bonds per nm², for the two new faces together.", "The slab's two sides differ, so its energy and stress are their means, and any pair of numbers is in the order of the terminations.", "The slab is bare and stoichiometric. A learned potential (PET-OMat) chose its cut and starting positions, from which r²SCAN relaxed it, with its middle held. A reconstruction may have been missed."], "caution": "Some of these results are doubtful; see the notes after them.", "values": {"mean_surface_energy_J_per_m2": 2.64, "ionisation_energy_eV": [5.3, 5.17], "electron_affinity_eV": [4.79, 4.66], "ionisation_energy_hse06_eV": [5.56, 5.24], "electron_affinity_hse06_eV": [4.72, 4.4], "work_function_eV": [5.35, 5.22], "mean_tensile_surface_stress_averaged_over_directions_N_per_m": 4.5, "outer_atoms_move_out_from_slab_middle_A": [{"N": -0.2}, {"Nb": -0.05}]}, "measured": ["Measured on NbN (phase not stated): work function 3.92 eV."], "structure": {"cell": {"a": 2.904, "c": 10.308}, "sites": [["Nb", "4a", 0, 0, 0], ["N", "4a", 0, 0, 0.4184]], "relaxed_in": "r²SCAN", "starting_structure": "a calculated one from the Alexandria database", "slab": {"atoms": 16, "thickness_A": 20.6, "surface_cell": {"a": 2.9, "b": 2.9, "gamma": 90.0}}}, "ground_state": {"method": "r²SCAN", "program": "dft", "energy_above_hull_meV_per_atom": 40, "magnetic_order": "none"}, "notes_on_the_results": {"notes": ["The slab has no gap, because its faces have states of their own or charge passes between them. Moments or a larger reconstruction could open a gap and lower the energy.", "HSE06 was run on a mesh that is coarse for a slab with no gap, so its band edges are less sure.", "The remaining notes are on the crystal's structure and ground state.", "The crystal lies 40 meV per atom above another structure of this formula, one built by analogy with a form of TaN, in space group P-62m.", "Another structure of this formula, one from the Materials Project in space group P-6m2, lies 34 meV per atom below the crystal.", "At its size, the gap in r²SCAN is typically 20 to 40% too narrow, by our tests, and can be under half the real one."]}, "run_times": {"this_property": ["The learned potential PET-OMat, first guess at the structure, which DFT may not use (4 atoms): 11 s on 4 vCPUs (AMD EPYC).", "The learned potential PET-OMat, screening and relaxations of candidate slabs, 3 runs (at most 128 atoms): from 35 s (1 face) to 2.1 min (12 faces) on 16 vCPUs (AMD EPYC), summing to 3.5 min.", "r²SCAN single point, 10 runs: from 15 s (12 atoms, 49 k-points, cell with vacuum) to 1.7 min (4 atoms, 4,560 k-points) on 4 vCPUs (Intel Xeon), summing to 8.6 min.", "r²SCAN single point, 11 runs (cell with vacuum): from 17 s (24 atoms, 28 k-points) to 2.9 min (40 atoms, 152 k-points) on 16 vCPUs, summing to 12 min.", "r²SCAN relaxation in a fixed cell (12 atoms, 64 k-points, cell with vacuum, 5 steps): 41 s on 4 vCPUs (Intel Xeon).", "r²SCAN relaxation in a fixed cell, 8 runs (cell with vacuum): from 10 s (12 atoms, 169 k-points, 3 steps) to 94 s (40 atoms, 78 k-points, 6 steps) on 16 vCPUs, summing to 6.3 min.", "HSE06 single point with band energies (4 atoms, 486 k-points, bands at 4 k-points): 11 s on 16 vCPUs (AMD EPYC).", "HSE06 single point (4 atoms, 486 k-points): 11 s on 16 vCPUs (AMD EPYC).", "r²SCAN single point with band energies, 2 runs (4 atoms, bands at 1 k-point): 6 s (486 k-points) and 6 s (512 k-points) on 4 vCPUs (Intel Xeon).", "HSE06 single point, 3 runs (cell with vacuum): from 29 s (12 atoms, 49 k-points) to 69 s (24 atoms, 28 k-points) on 16 vCPUs, summing to 2.5 min.", "Together these used 7.4 vCPU-hours.", "These runs were for 3 cuts of its faces together."]}}